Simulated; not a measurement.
{"formula": "YPd4Sn3", "space_group": "Pm", "property": "optical response and colour of a metal", "method": {"name": "r²SCAN", "program": "dft", "known_error": "In our tests on 21 metals, its reflectance near 633 nm missed the measured one by 4 percentage points in the median, but by 19 to 28 in copper, TiN and AuAl₂, and in an earlier test by 38 in VN."}, "notes": ["The spectrum is that of independent particles, without local fields or spin–orbit coupling. The free electrons' damping isn't calculated, but taken as 0.1 eV. The transitions between bands are smeared by 0.1 eV, and their lifetimes, which would smooth peaks and dips, are left out.", "A reflectance is a flat surface's at normal incidence, and the colour is that of its mirror reflection in daylight. They and ε are means over polarisations. The film is free-standing and has that mean ε, and the sunlight is AM1.5G. The sphere is far smaller than the wavelength, and a value for a range is a mean over photon energy.", "The lowest plasmon is taken as the first energy at which ε₁ rises through zero with an ε₂ under 2, or under 5 if that zero is sharp. The strongest peak of energy loss can lie far higher. Over 8 eV ε₁ often grazes zero, so the plasmon can be many eV wide, and another zero could have counted. Its energy hasn't been tested against measurement."], "structure": {"cell": {"a": 5.553, "b": 4.437, "c": 6.31, "beta": 93.31}, "sites": [["Y", "1a", 0, 0, 0], ["Pd", "1a", 0.3507, 0, 0.6459], ["Pd", "1a", 0.4882, 0, 0.1637], ["Pd", "1b", 0.0143, 0.5, 0.6941], ["Pd", "1b", 0.8018, 0.5, 0.2454], ["Sn", "1a", 0.8145, 0, 0.5062], ["Sn", "1b", 0.2878, 0.5, 0.3434], ["Sn", "1b", 0.5319, 0.5, 0.8638]], "relaxed_in": "r²SCAN", "starting_structure": "a calculated one from the Open Quantum Materials Database"}, "values": {"unscreened_plasma_energy_of_free_electrons_eV": 4.29, "least_unscreened_plasma_energy_over_polarisations_eV": 3.67, "polarisation_of_plasmon_and_onset": "in the direction in which the crystal conducts best", "lowest_plasmon_eV": 12.76, "interband_onset_eV": null, "reflectance_percent": {"450 nm": 49, "550 nm": 57, "633 nm": 62, "650 nm": 63}, "permittivity_at_633_nm": {"ε1": -8.1, "ε2": 17}, "interband_ε2": {"0.5 eV": 83, "0.75 eV": 49, "1 eV": 45, "1.25 eV": 34, "1.5 eV": 25, "2 eV": 16, "3 eV": 9.8, "5 eV": 7.9}, "plasmonic_quality_−ε1/ε2_at_633_nm": 0.49, "colour_CIELAB": {"L*": 80, "a*": 2, "b*": 8, "C*": 9}, "sunlight_absorbed_by_an_opaque_piece_percent": 36, "daylight_through_a_10_nm_film_percent": 31, "width_of_hyperbolic_range_eV": 0.0, "absorption_of_a_small_sphere_in_water_um2_per_um3": {"400 to 700 nm": 21, "700 to 1350 nm": 4.5}, "mean_interband_ε2_from_800_to_2500_nm": 44}, "ground_state": {"method": "r²SCAN", "program": "dft", "energy_above_hull_meV_per_atom": 66, "magnetic_order": "none"}, "notes_on_the_results": {"notes": ["The free electrons' plasma energy is 4.29 eV (5.0 along b, 4.1 at 41° from c and 3.7 at 37° from a). The plasmon is given for light polarised in the direction in which the crystal conducts best. That polarisation's ε₁ first rises through zero at 3.19 eV, but with an ε₂ of 8.3 that is too damped to count as a plasmon. The lowest zero that is sharp, or has little loss, is the plasmon at 12.76 eV.", "For light polarised in the direction in which the crystal conducts best, the ε₂ of the transitions between bands is already over 1 at 0.3 eV, the lowest energy that is looked at, so no onset is given. A clear window, in which it stays under 1 just above the plasmon, is looked for only where the plasmon lies under 5 eV.", "At 633 nm, depending on the polarisation, the reflectance runs from 60 to 65%, a contrast of 5 points.", "The absorption of a small sphere of it in water has no strong, clear peak between 0.5 and 5 eV, but rises to 63 μm² per μm³ by 5 eV. The sphere's plasmon needs ε₁ near −3.5 and a small ε₂.", "From 3.20 eV to 4.59 eV, ε₁ is negative for one polarisation and positive for another, and that is the widest of several such stretches. But to count as hyperbolic it has to be larger in size than ε₂ in both, and no such range is 0.05 eV wide. Within that stretch it comes nearest at 3.44 eV, where ε is −2.0 + 11i at 36° from a and 1.5 + 8.2i along b."]}, "run_times": {"this_property": ["r²SCAN single point with independent-particle optics (8 atoms, 392 k-points, 196-point k-mesh for the optics, 135 bands, k·p interpolation between the k-points): 3.0 min on 4 vCPUs (AMD EPYC)."]}}